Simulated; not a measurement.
{"formula": "ZrZn2", "space_group": "Fd-3m", "property": "the elastic constants, and the bulk, shear and Young's moduli, in a hybrid", "method": {"name": "small strains in a hybrid, starting from the crystal as relaxed in r²SCANh", "program": "dft", "run_in": "r²SCANh", "in_general": "The crystal is strained slightly along each independent direction, in the hybrid that relaxed it and its own magnetic order. Each cell's atoms are relaxed on a coarse k-mesh, and r²SCAN's change of stress on a fine one corrects for that, except in a magnetic or correlated insulator, or where a strain nearly closes r²SCAN's gap. The moduli are Hill's means at 0 K. The DFT code relaxes the crystal and each strained cell's atoms, and gives the stresses. Our own scripts combine them and fit the constants.", "caveats": ["Those differ slightly, which adds to the error of any difference between the runs, and can by itself fail a check."]}, "caution": "Some of these results are doubtful; see the notes after them.", "structure": {"origin_choice": 2, "cell": {"a": 7.36}, "sites": [["Zr", "8a", 0.125, 0.125, 0.125], ["Zn", "16d", 0.5, 0.5, 0.5]], "relaxed_in": "r²SCANh", "starting_structure": "a measured one from the Crystallography Open Database"}, "values": {"bulk_modulus_in_GPa": 114, "shear_modulus_in_GPa": 76, "Young's_modulus_in_GPa": 186}, "notes_on_the_results": {"notes": ["The DFT code strained the relaxed crystal in r²SCANh. Its largest moment is 0.69 μB. Its stresses are corrected for a coarse k-mesh by runs of r²SCAN. r²SCAN has next to no gap there, so that correction is rough. With unscreened exchange a metal's shear constants may be further off. HSE06 is poor for d metals. In a magnetic alloy or element, r²SCANh has several states of the d orbitals, and one of lower symmetry may lie below this one. In our tests in HSE06 one did in four of eight such metals, by 0.04 to 0.21 eV per atom.", "Elastic constants in GPa (atoms relaxed under strains of about 2%): C₁₁ = 209, C₁₂ = 65.8, C₄₄ = 79.0.", "A polycrystal, by Hill's mean: bulk modulus 114 GPa, shear modulus 75.9 GPa, Young's modulus 186 GPa, Poisson's ratio 0.23.", "With 216 k-points on the coarse mesh in place of 125, the bulk and shear moduli are 114 and 77.4 GPa, and single strains' stiffnesses move by up to 3%.", "Held at the hybrid's lattice and not its own, and with its atoms relaxed, r²SCAN gives a bulk modulus of 112 GPa and a shear modulus of 72.4 GPa."], "on_the_method": {"caveats": ["The DFT code strained the relaxed crystal in r²SCANh. Its largest moment is 0.69 μB. Its stresses are corrected for a coarse k-mesh by runs of r²SCAN.", "With 216 k-points on the coarse mesh in place of 125, the bulk and shear moduli are 114 and 77.4 GPa, and single strains' stiffnesses move by up to 3%.", "r²SCAN has next to no gap there, so that correction is rough. With unscreened exchange a metal's shear constants may be further off. HSE06 is poor for d metals. In a magnetic alloy or element, r²SCANh has several states of the d orbitals, and one of lower symmetry may lie below this one. In our tests in HSE06 one did in four of eight such metals, by 0.04 to 0.21 eV per atom."]}}, "run_times": {"this_calculation": ["r²SCAN relaxation in a fixed cell for the elastic constants, 3 runs (6 atoms, 13×13×13 k-mesh, spin-polarised): from 22 s (1 step) to 2.0 min (3 steps) on 16 vCPUs (Intel Xeon), summing to 3.9 min.", "r²SCANh relaxation in a fixed cell for the elastic constants, 3 runs (6 atoms, 5×5×5 k-mesh, spin-polarised): from 56 s (1 step) to 3.0 min (3 steps) on 16 vCPUs (Intel Xeon), summing to 6.3 min.", "r²SCAN single point for the elastic constants, 5 runs (6 atoms, spin-polarised): from 5 s (5×5×5 k-mesh) to 9 s (6×6×6 k-mesh) on 4 vCPUs (AMD EPYC), summing to 37 s.", "r²SCAN single point for the elastic constants (6 atoms, 13×13×13 k-mesh, spin-polarised): 24 s on 4 vCPUs (AMD EPYC).", "r²SCAN single point for the elastic constants, 2 runs (6 atoms, 13×13×13 k-mesh, spin-polarised): 23 to 52 s each on 16 vCPUs.", "r²SCANh single point for the elastic constants, 2 runs (6 atoms, 6×6×6 k-mesh, spin-polarised): 1.9 to 2.1 min each on 16 vCPUs (Intel Xeon).", "Together these used 4.1 vCPU-hours."]}}